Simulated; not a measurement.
{"defect": "interstitial Ge", "place": "7.1 Å into the Si₀.₇₅Ge₀.₂₅ from interface 2, the (001) interface of Si under Si₀.₇₅Ge₀.₂₅", "stack": "Si₀.₇₅Ge₀.₂₅ on Si(001)", "series": ["interstitial Ge in a stack of Si₀.₇₅Ge₀.₂₅ on Si(001), by its depth at interface 1, the (001) interface of Si₀.₇₅Ge₀.₂₅ under Si"], "model": "The clean cell has 240 atoms and is 12.2 × 12.2 Å in the plane. It repeats 17 Å of Si₀.₇₅Ge₀.₂₅ and 16 Å of Si, with no vacuum. The cell is a coherent (001) superlattice of 17 Å of Si₀.₇₅Ge₀.₂₅ and 16 Å of Si, with Si's r²SCAN lattice constant in the plane (a = 5.444 Å). The Si₀.₇₅Ge₀.₂₅ is compressed by 0.9%. The alloy is quasi-random, with nearly its mean composition in each plane, and its band edges are those of a small cell that was chosen to match larger random ones'. It was built from the ideal lattices, and r²SCAN relaxed its atoms and, with the alloy ordered, its period.", "method": "Plane-wave PAW DFT in our DFT code, with waves that fade out about a cutoff of 510 eV and end at 561, the one k-point (¼, ¼, ¼) and 0.01 eV of Gaussian smearing. The meta-GGA r²SCAN and the screened hybrid HSE06 each relaxed all the atoms, at a fixed lattice. The learned potential PET-MAD, which knows no charge, relaxed 68 starts near this site and proposed 28 forms. Rough neutral single points, and then the relaxed states' orbitals, suggested which charges could be stable with the Fermi level between about -0.2 and 1.2 eV on HSE06's scale below. No charge past ±4 was tried, nor past ±2 in a cell that differs from the clean one only by an O atom or an added H. r²SCAN relaxed the likeliest forms, and some that were built by rule, with the charge +4, +3, +2, +1, 0, −1 or −2. In each charge that it held, it also relaxed any new form among the lowest two that another learned potential found from those forms and 32 or more distortions. That search had two rounds, whose starts and forms are counted together, repeats included. The second had more and other distortions, and handed up to twice as many forms to r²SCAN. HSE06 relaxed the lowest of them and further starts, with the charge +2, +1, 0, −1 or −2. Each charge's lowest state was then solved again, in every functional, with a free spin and a search for lower electronic states. A charge counts only if it stays at the defect. Its periodic images are removed by this study's own solution of Komsa and Pasquarello's model, with a Gaussian charge and a fitted dipole between layers of calculated permittivity, lined up at the far atoms. As a check, HSE06 relaxed each state again in a cell of twice the area, without that search. A layer's band edges are calculated apart, in the same functional on a k-mesh, and lined up by the potential at its inner atoms. They are the bulk material's, and lack a thin layer's confinement, though a monolayer's are those of the lone sheet. A crystal's have r²SCAN's shift from spin–orbit coupling, which nothing else has, and a glass's lie in the tails of its bands. No energy has vibrations or temperature.", "known_errors": "Against 10 measured levels of dangling bonds at Si and SiC under SiO₂, HSE06 was 0.58 eV off on average (28% of the gap). That failed our check, as it did no better between like cases than predicting no change. On Si its +1/0 levels were on average 0.31 eV too low (28%), and its 0/−1 levels 0.13 eV too high (12%). On SiC those of a C adatom over a second-layer C, which may not be the measured centre, were 2.01 eV too high (62%). Against 46 measured levels of main-group defects in bulk crystals, placed in the middle of such stacks' channels, HSE06 gave a value for 43, and was 0.13 eV off on average (7% of the gap). That missed our marks, but beat predicting no change between like cases. Against 24 measured levels of transition metals placed likewise, HSE06 was 0.18 eV off on average (13% of the gap). That passed our check. Against 7 measured valence offsets of heterojunctions, HSE06 was 0.12 eV off on average (23% of their size). That missed our marks, but beat predicting no change between like cases. HSE06's isotropic hyperfine couplings were a median of 22% from 9 measured ones. That missed our marks, but beat predicting no change between like cases. This stack's HSE06 barrier for holes from Si₀.₇₅Ge₀.₂₅ into Si, as a mean over its interfaces, is 0.04 eV (21%) over the median of 4 laboratories' measurements. A 4×4 k-mesh moved r²SCAN's formation energies of seven defects by up to 0.03 eV (about 1%) in a stack on Si that is 12 Å wide, and a Si vacancy's by 0.18 eV (about 5%) in one of 11 Å. The search for forms had one round unless the method says two, and it can miss a lower one, above all in a glass. After one round, a harder search put some charge over 0.1 eV lower in r²SCAN in 18 of 70 random defects, by 0.55 eV on average (19% of those formation energies) and up to 1.3. After two, a third round did so in 8 of 50 others, by 0.47 eV on average (23% of those formation energies) and up to 1.0. A state with fewer than two unpaired electrons had our DFT code's light search for lower electronic states, and its standard one lowered none of 180 such states. In 139 defects, VASP's r²SCAN levels on the same structures differed by 0.02 eV on average (0.8% of the first layer's HSE06 gap).", "notes": ["In HSE06 these atoms have left their sites in the clean stack, by up to 2.7 Å: in charge +2, Si54; in charge +1, Si66. The energies and levels of such a charge include that rearrangement.", "In charge 0 the atoms ended in different forms in HSE06 and r²SCAN, so part of their difference is one of structure.", "In HSE06's charge +2 and +1 the added atom has pushed one of the stack's own over 2 Å away. The place given is the added atom's, and the trap may lie several Å from it.", "In charge +1 it lies 7.6 Å into the Si₀.₇₅Ge₀.₂₅ from interface 1, the (001) interface of Si₀.₇₅Ge₀.₂₅ under Si."], "conventions": "Edges, levels and orbitals count from each functional's own valence edge of Si₀.₇₅Ge₀.₂₅, where that layer comes nearest to the defect. A formation energy has the Fermi level there, and exchanges atoms with Ge. A solid element has its r²SCAN structure, a dense k-mesh, and no spin unless it's Cr, Mn, Fe, Co or Ni. Atoms keep their numbers in the clean stack. The near atoms' places count from the defect's centre, with z across the layers. Each is at its periodic image nearest that, so a bond may cross the cell's edge. An IAO charge is an atom's charge in our DFT code's intrinsic atomic orbitals. A distortion includes any shift of whole layers against each other, which so small a cell can exaggerate.", "band_edges_eV": {"HSE06": {"Si₀.₇₅Ge₀.₂₅": {"valence": 0.0, "conduction": 0.91}, "Si": {"valence": -0.26, "conduction": 0.87}}, "HISS": {"Si₀.₇₅Ge₀.₂₅": {"valence": 0.0, "conduction": 1.17}, "Si": {"valence": -0.28, "conduction": 1.13}}, "TASK": {"Si₀.₇₅Ge₀.₂₅": {"valence": 0.0, "conduction": 0.83}, "Si": {"valence": -0.24, "conduction": 0.76}}, "r²SCAN": {"Si₀.₇₅Ge₀.₂₅": {"valence": 0.0, "conduction": 0.57}, "Si": {"valence": -0.24, "conduction": 0.52}}, "G₀W₀ from HSE06, in the bulk crystal, on HSE06's scale, with no like correction to the defect's levels": {"known_error": "G₀W₀'s edges aren't shown to be better than the hybrids'. It has no vertex terms or vibrations, its gap of Si is 1.41 eV, or 26% over the 1.12 measured at room temperature, and a start from r²SCAN made seven crystals' gaps 6 to 15% narrower.", "Si₀.₇₅Ge₀.₂₅": {"valence": -0.55, "conduction": 0.62}, "Si": {"valence": -0.81, "conduction": 0.6}}}, "lowest held charges as the Fermi level rises through the gap of Si₀.₇₅Ge₀.₂₅": {"HSE06": ["+2", "0", "−1"], "HISS": ["+2", "0", "−1"], "TASK": ["+2", "0", "−1"], "r²SCAN": ["+2", "0"]}, "charge_transition_levels": [{"charges": "+2/+1", "eV": {"HSE06": 0.51, "HISS": 0.64, "TASK": 0.34, "r²SCAN": 0.27}, "against Si₀.₇₅Ge₀.₂₅": {"in the gap": ["HSE06", "HISS", "TASK", "r²SCAN"]}, "in_HSE06": {"both_charges_can_be_the_lowest": false, "mass_weighted_distortion_angstrom_root_u": 28.0, "note": "The two charges differ in their bonds, so the distortion and any relaxation energy include that rebonding, which may have a barrier.", "from the edges of Si₀.₇₅Ge₀.₂₅, eV": {"over_valence": 0.51, "under_conduction": 0.4}, "from the edges of Si, eV": {"over_valence": 0.77, "under_conduction": 0.36}, "at the fixed atoms of charge +1": {"vertical_level_eV": 0.13, "relaxation_energy_eV": 0.38}, "eV in a cell of twice the area": 0.44}}, {"charges": "+2/0", "eV": {"HSE06": 0.4, "HISS": 0.55, "TASK": 0.3, "r²SCAN": 0.25}, "against Si₀.₇₅Ge₀.₂₅": {"in the gap": ["HSE06", "HISS", "TASK", "r²SCAN"]}, "in_HSE06": {"both_charges_can_be_the_lowest": true, "mass_weighted_distortion_angstrom_root_u": 25.9, "note": "The two charges differ in their bonds, so the distortion and any relaxation energy include that rebonding, which may have a barrier.", "from the edges of Si₀.₇₅Ge₀.₂₅, eV": {"over_valence": 0.4, "under_conduction": 0.51}, "from the edges of Si, eV": {"over_valence": 0.66, "under_conduction": 0.46}, "eV in a cell of twice the area": 0.38}}, {"charges": "+1/0", "eV": {"HSE06": 0.3, "HISS": 0.46, "TASK": 0.26, "r²SCAN": 0.23}, "against Si₀.₇₅Ge₀.₂₅": {"in the gap": ["HSE06", "HISS", "TASK", "r²SCAN"]}, "in_HSE06": {"both_charges_can_be_the_lowest": false, "mass_weighted_distortion_angstrom_root_u": 28.9, "note": "The two charges differ in their bonds, so the distortion and any relaxation energy include that rebonding, which may have a barrier.", "from the edges of Si₀.₇₅Ge₀.₂₅, eV": {"over_valence": 0.3, "under_conduction": 0.61}, "from the edges of Si, eV": {"over_valence": 0.56, "under_conduction": 0.57}, "eV in a cell of twice the area": 0.32}}, {"charges": "0/−1", "eV": {"HSE06": 0.88, "HISS": 1.13, "TASK": 0.73, "r²SCAN": 0.57}, "against Si₀.₇₅Ge₀.₂₅": {"in the gap": ["HSE06", "HISS", "TASK"], "over the conduction edge": ["r²SCAN"]}, "in_HSE06": {"both_charges_can_be_the_lowest": true, "mass_weighted_distortion_angstrom_root_u": 12.6, "note": "The two charges differ in their bonds, so the distortion and any relaxation energy include that rebonding, which may have a barrier.", "from the edges of Si₀.₇₅Ge₀.₂₅, eV": {"over_valence": 0.88, "under_conduction": 0.03}, "from the edges of Si, eV": {"over_valence": 1.14, "under_conduction": -0.01}, "at the fixed atoms of charge −1": {"vertical_level_eV": 0.84, "relaxation_energy_eV": 0.04}, "eV in a cell of twice the area": 0.9}}], "U = E(q+1) + E(q−1) − 2E(q), in eV, by q": {"+1": {"HSE06": -0.21, "HISS": -0.18, "TASK": -0.07, "r²SCAN": -0.04}, "0": {"HSE06": 0.58, "HISS": 0.67, "TASK": 0.47, "r²SCAN": 0.34}}, "charge_states": [{"charge": "+2", "formation_energy_eV": {"HSE06": 3.28, "HISS": 3.41, "r²SCAN": 3.63}, "in_HSE06": {"net_spin_moment_mu_B": 0, "atoms": [{"atom": "Ge241", "bonds_angstrom": {"Si47": 2.384, "Si43": 2.393, "Si66": 2.469, "Si64": 2.476}, "bond_angles_degrees": [108.4, 108.8, 109.1, 109.3, 110.6, 110.7], "iao_charge": -0.06}, {"atom": "Si43", "bonds_angstrom": {"Si39": 2.339, "Si33": 2.352, "Ge58": 2.386, "Ge241": 2.393}, "bond_angles_degrees": [107.3, 108.1, 109.3, 109.8, 110.7, 111.5], "iao_charge": 0.05, "iao_charge_in_the_clean_stack": 0.02}, {"atom": "Si54", "bonds_angstrom": {"Si66": 2.473, "Si64": 2.478, "Si83": 2.486, "Si87": 2.488}, "bond_angles_degrees": [107.4, 108.9, 109.0, 109.5, 110.4, 111.6], "iao_charge": 0.3, "iao_charge_in_the_clean_stack": 0.0}, {"atom": "Si47", "bonds_angstrom": {"Si57": 2.332, "Ge37": 2.383, "Ge241": 2.384, "Ge34": 2.387}, "bond_angles_degrees": [107.1, 108.3, 108.8, 109.4, 111.2, 111.9], "iao_charge": 0.07, "iao_charge_in_the_clean_stack": 0.04}], "new_bonds_angstrom": {"Si43–Ge241": 2.39, "Si47–Ge241": 2.38, "Si54–Si83": 2.49, "Si54–Si87": 2.49, "Si64–Ge241": 2.48, "Si66–Ge241": 2.47}, "broken_bonds_angstrom": {"Si43–Si54": 4.63, "Si47–Si54": 4.61}, "largest_move_of_a_host_atom_angstrom": {"within 5 Å": 2.74, "beyond": 0.12}, "included_correction_for_periodic_images_eV": 0.09, "near_atoms_angstrom": {"Si47": [1.11, 0.33, -0.94], "Si57": [0.5, 2.09, 0.46], "Ge241": [1.73, -1.54, 0.4], "Ge37": [-0.72, -0.36, -2.3], "Si62": [-1.31, 1.48, 1.82], "Si66": [-0.21, -2.17, 1.8], "Si41": [-2.56, -0.92, -0.89], "Si52": [-3.14, 0.9, 0.46], "Si77": [-0.76, -0.32, 3.25], "Si56": [-2.01, -2.79, 0.4], "Ge34": [2.96, 0.9, -2.33], "Si54": [1.72, -1.56, 3.22], "Si67": [2.32, 2.68, 1.8], "Ge42": [-0.1, 3.91, -0.97], "Si64": [3.66, -0.91, 1.81], "Si43": [2.33, -3.4, -0.98], "Ge22": [-1.34, 1.52, -3.74], "Si33": [0.5, -3.99, -2.34], "Si87": [1.08, 0.36, 4.68], "Si39": [4.15, -2.74, -2.28], "Ge58": [2.97, -5.21, 0.45], "Si83": [2.4, -3.43, 4.71]}}, "change of HSE06's formation energy in a cell of twice the area, eV": 0.06, "higher_forms_without_the_electronic_search": {"HSE06": [{"eV_higher": 0.07, "net_spin_moment_mu_B": 0, "new_bonds_angstrom": {"Si52–Si66": 2.48, "Si54–Ge241": 2.39, "Si56–Ge241": 2.48, "Si66–Si71": 2.47, "Ge73–Ge241": 2.43, "Si77–Ge241": 2.47}, "broken_bonds_angstrom": {"Si54–Si66": 4.57, "Si66–Ge73": 4.59}}], "r²SCAN": [{"eV_higher": 0.05, "net_spin_moment_mu_B": 0, "new_bonds_angstrom": {"Si41–Ge241": 2.48, "Si47–Ge241": 2.48, "Si62–Ge241": 2.49, "Si66–Ge241": 2.49}}, {"eV_higher": 0.11, "net_spin_moment_mu_B": 0, "new_bonds_angstrom": {"Si54–Ge241": 2.49, "Si57–Ge241": 2.49, "Si74–Ge241": 2.49, "Si77–Ge241": 2.5}}, {"eV_higher": 0.15, "net_spin_moment_mu_B": 0, "new_bonds_angstrom": {"Si33–Ge241": 2.51, "Ge37–Ge241": 2.53, "Si54–Ge241": 2.5, "Si56–Ge241": 2.5}}]}}, {"charge": "+1", "formation_energy_eV": {"HSE06": 3.79, "HISS": 4.05, "r²SCAN": 3.9}, "in_HSE06": {"net_spin_moment_mu_B": 1, "atoms": [{"atom": "Ge241", "bonds_angstrom": {"Si54": 2.385, "Ge73": 2.441, "Si56": 2.527, "Si77": 2.533, "Si66": 2.559}, "iao_charge": -0.03}, {"atom": "Si54", "bonds_angstrom": {"Si47": 2.331, "Si43": 2.344, "Si64": 2.354, "Ge241": 2.385}, "bond_angles_degrees": [106.2, 107.8, 109.4, 109.4, 111.8, 112.0], "iao_charge": 0.02, "iao_charge_in_the_clean_stack": 0.0}, {"atom": "Si66", "bonds_angstrom": {"Si77": 2.428, "Si56": 2.43, "Si52": 2.445, "Si62": 2.486, "Si41": 2.529, "Ge241": 2.559}, "iao_charge": 0.07, "iao_charge_in_the_clean_stack": 0.02}, {"atom": "Ge73", "bonds_angstrom": {"Si63": 2.379, "Si83": 2.389, "Ge86": 2.421, "Ge241": 2.441}, "bond_angles_degrees": [105.0, 108.2, 109.0, 111.2, 111.5, 111.6], "iao_charge": -0.05, "iao_charge_in_the_clean_stack": -0.07}], "new_bonds_angstrom": {"Si41–Si66": 2.53, "Si52–Si66": 2.45, "Si54–Ge241": 2.38, "Si56–Ge241": 2.53, "Si62–Si66": 2.49, "Si66–Ge241": 2.56, "Ge73–Ge241": 2.44, "Si77–Ge241": 2.53}, "broken_bonds_angstrom": {"Si54–Si66": 4.2, "Si66–Ge73": 4.55}, "largest_move_of_a_host_atom_angstrom": {"within 5 Å": 2.47, "beyond": 0.16}, "hirshfeld_spins": {"Si66": 0.2, "Si52": 0.06, "Si77": 0.05, "Si62": 0.05}, "hyperfine_couplings_MHz": [{"atom": "Si66", "isotope": "Si-29", "isotropic": -92.4, "principal_values": [-157.0, -60.4, -59.9]}, {"atom": "Si77", "isotope": "Si-29", "isotropic": -71.1, "principal_values": [-80.2, -66.8, -66.2]}, {"atom": "Si52", "isotope": "Si-29", "isotropic": -55.4, "principal_values": [-64.6, -51.6, -50.1]}, {"atom": "Si56", "isotope": "Si-29", "isotropic": -32.1, "principal_values": [-38.8, -29.0, -28.5]}], "localised_orbitals": [{"eV": 0.12, "spin": "up", "filling": 1.0, "share_on_the_near_atoms": 0.49, "largest_shares": {"Si66": 0.19, "Si52": 0.06, "Si77": 0.05, "Si62": 0.04}}], "included_correction_for_periodic_images_eV": 0.04, "near_atoms_angstrom": {"Si47": [1.14, 0.27, -0.9], "Si57": [0.53, 2.06, 0.46], "Si54": [1.79, -1.53, 0.43], "Ge37": [-0.69, -0.35, -2.29], "Si62": [-1.3, 1.5, 1.82], "Si66": [-2.17, -0.82, 1.6], "Ge241": [-0.02, -2.18, 1.84], "Si41": [-2.55, -0.92, -0.9], "Si52": [-3.24, 1.03, 0.4], "Si77": [-0.64, -0.29, 3.41], "Si56": [-1.95, -2.91, 0.39], "Ge34": [2.96, 0.9, -2.31], "Si67": [2.33, 2.66, 1.84], "Ge42": [-0.09, 3.89, -0.95], "Si64": [3.57, -0.96, 1.87], "Si43": [2.33, -3.36, -0.94], "Ge22": [-1.33, 1.51, -3.73], "Ge73": [0.55, -4.03, 3.32], "Si63": [1.14, -5.82, 1.86], "Si83": [2.4, -3.36, 4.67], "Ge86": [-1.38, -4.6, 4.66]}}, "change of HSE06's formation energy in a cell of twice the area, eV": 0.0, "higher_forms_without_the_electronic_search": {"HSE06": [{"eV_higher": 0.04, "net_spin_moment_mu_B": 1, "new_bonds_angstrom": {"Si41–Si66": 2.52, "Si52–Si66": 2.42, "Si54–Ge241": 2.39, "Si56–Ge241": 2.43, "Si61–Si66": 2.51, "Si66–Si69": 2.51, "Si66–Si71": 2.41, "Ge73–Ge241": 2.43, "Si77–Ge241": 2.42}, "broken_bonds_angstrom": {"Si54–Si66": 4.84, "Si66–Ge73": 4.86, "Si66–Si77": 2.8}}], "r²SCAN": [{"eV_higher": 0.03, "net_spin_moment_mu_B": 1, "new_bonds_angstrom": {"Si41–Si66": 2.51, "Si52–Si66": 2.41, "Si54–Ge241": 2.39, "Si56–Ge241": 2.43, "Si61–Si66": 2.51, "Si66–Si69": 2.5, "Si66–Si71": 2.4, "Ge73–Ge241": 2.42, "Si77–Ge241": 2.42}, "broken_bonds_angstrom": {"Si54–Si66": 4.84, "Si66–Ge73": 4.86, "Si66–Si77": 2.8}}, {"eV_higher": 0.06, "net_spin_moment_mu_B": 1, "new_bonds_angstrom": {"Si52–Si66": 2.42, "Si54–Ge241": 2.39, "Si56–Ge241": 2.42, "Si62–Si66": 2.5, "Si66–Si69": 2.5, "Si66–Si71": 2.39, "Si66–Si81": 2.55, "Ge73–Ge241": 2.43, "Si77–Ge241": 2.42}, "broken_bonds_angstrom": {"Si54–Si66": 4.85, "Si56–Si66": 2.8, "Si66–Ge73": 4.85}}, {"eV_higher": 0.13, "net_spin_moment_mu_B": 1, "new_bonds_angstrom": {"Si41–Ge241": 2.6, "Si52–Ge241": 2.47, "Si56–Ge241": 2.47, "Si62–Ge241": 2.57, "Si66–Ge241": 2.58, "Si71–Ge241": 2.68, "Si77–Ge241": 2.47}}, {"eV_higher": 0.16, "net_spin_moment_mu_B": 1, "new_bonds_angstrom": {"Si32–Ge241": 2.7, "Ge37–Ge241": 2.52, "Si41–Ge241": 2.59, "Si47–Ge241": 2.62, "Si52–Ge241": 2.47, "Si57–Ge241": 2.47, "Si62–Ge241": 2.66}}, {"eV_higher": 0.47, "net_spin_moment_mu_B": 1, "new_bonds_angstrom": {"Ge37–Ge241": 2.72, "Si43–Ge241": 2.66, "Si47–Ge241": 2.39, "Si54–Ge241": 2.38, "Si56–Ge241": 2.72, "Si66–Ge241": 2.7}, "broken_bonds_angstrom": {"Si47–Si54": 3.46}}]}}, {"charge": "0", "formation_energy_eV": {"HSE06": 4.09, "HISS": 4.52, "r²SCAN": 4.13}, "in_HSE06": {"net_spin_moment_mu_B": 0, "atoms": [{"atom": "Ge241", "bonds_angstrom": {"Si57": 2.366, "Si47": 2.47, "Si54": 2.531, "Ge37": 2.621}, "bond_angles_degrees": [59.9, 59.9, 109.9, 112.8, 116.4, 117.4], "iao_charge": -0.09}, {"atom": "Si47", "bonds_angstrom": {"Ge34": 2.37, "Ge241": 2.47, "Si54": 2.498, "Ge37": 2.545}, "bond_angles_degrees": [61.3, 63.0, 110.3, 113.5, 114.8, 116.2], "iao_charge": -0.02, "iao_charge_in_the_clean_stack": 0.04}, {"atom": "Si57", "bonds_angstrom": {"Si67": 2.321, "Si62": 2.353, "Ge241": 2.366, "Ge42": 2.375}, "bond_angles_degrees": [75.4, 112.6, 113.7, 113.8, 117.3, 118.3], "iao_charge": 0.0, "iao_charge_in_the_clean_stack": 0.02}], "new_bonds_angstrom": {"Ge37–Ge241": 2.62, "Si47–Ge241": 2.47, "Si54–Ge241": 2.53, "Si57–Ge241": 2.37}, "broken_bonds_angstrom": {"Si47–Si57": 4.03}, "largest_move_of_a_host_atom_angstrom": {"within 5 Å": 1.45, "beyond": 0.16}, "included_correction_for_periodic_images_eV": 0.0, "near_atoms_angstrom": {"Ge241": [0.0, 0.0, 0.0], "Si57": [0.43, 2.24, 0.63], "Si47": [1.55, -0.81, -1.74], "Si54": [1.79, -1.69, 0.58], "Ge37": [-0.87, -0.42, -2.44], "Si66": [-0.14, -2.12, 1.88], "Si41": [-2.57, -0.92, -0.81], "Si62": [-1.39, 1.58, 1.97], "Si52": [-3.15, 0.93, 0.53], "Si77": [-0.74, -0.3, 3.27], "Si56": [-1.93, -2.77, 0.49], "Ge34": [3.06, 0.91, -2.37], "Si67": [2.34, 2.69, 1.88], "Ge42": [-0.11, 3.94, -0.94], "Si64": [3.58, -0.93, 1.89], "Si43": [2.33, -3.37, -0.97], "Ge22": [-1.32, 1.57, -3.75]}}, "change of HSE06's formation energy in a cell of twice the area, eV": 0.02, "higher_forms_without_the_electronic_search": {"HSE06": [{"eV_higher": 0.23, "net_spin_moment_mu_B": 0, "new_bonds_angstrom": {"Si41–Si66": 2.44, "Si52–Si66": 2.47, "Si54–Ge241": 2.37, "Si56–Ge241": 2.55, "Si62–Si66": 2.35, "Si66–Ge241": 2.43, "Ge73–Ge241": 2.44, "Si77–Ge241": 2.61}, "broken_bonds_angstrom": {"Si54–Si66": 3.93, "Si66–Ge73": 4.52}}], "r²SCAN": [{"eV_higher": 0.06, "net_spin_moment_mu_B": 0, "new_bonds_angstrom": {"Si41–Si66": 2.41, "Si52–Si66": 2.44, "Si54–Ge241": 2.37, "Si56–Ge241": 2.55, "Si62–Si66": 2.36, "Si66–Ge241": 2.43, "Ge73–Ge241": 2.44, "Si77–Ge241": 2.58}, "broken_bonds_angstrom": {"Si54–Si66": 3.91, "Si66–Ge73": 4.54}}, {"eV_higher": 0.22, "net_spin_moment_mu_B": 0, "new_bonds_angstrom": {"Si43–Ge241": 2.51, "Si47–Ge241": 2.35, "Si54–Ge241": 2.45, "Si66–Ge241": 2.54}, "broken_bonds_angstrom": {"Si47–Si54": 3.97}}, {"eV_higher": 0.25, "net_spin_moment_mu_B": 0, "new_bonds_angstrom": {"Si47–Ge241": 2.46, "Si54–Ge241": 2.44, "Si57–Ge241": 2.44, "Si62–Ge241": 2.41, "Si66–Ge241": 2.4, "Si77–Ge241": 2.42}}, {"eV_higher": 0.29, "net_spin_moment_mu_B": 0, "new_bonds_angstrom": {"Ge37–Ge241": 2.49, "Si41–Ge241": 2.42, "Si47–Ge241": 2.44, "Si52–Ge241": 2.46, "Si57–Ge241": 2.45, "Si62–Ge241": 2.49}}]}}, {"charge": "−1", "formation_energy_eV": {"HSE06": 4.97, "HISS": 5.64, "r²SCAN": 4.7}, "in_HSE06": {"net_spin_moment_mu_B": 1, "atoms": [{"atom": "Ge241", "bonds_angstrom": {"Ge37": 2.39, "Si57": 2.507, "Si47": 2.51, "Si54": 2.518}, "bond_angles_degrees": [58.4, 58.8, 105.8, 111.3, 118.1, 118.3], "iao_charge": -0.15}, {"atom": "Ge37", "bonds_angstrom": {"Si26": 2.362, "Ge241": 2.39, "Si41": 2.412, "Ge22": 2.414}, "bond_angles_degrees": [71.6, 112.9, 113.3, 114.0, 118.9, 119.4], "iao_charge": -0.09, "iao_charge_in_the_clean_stack": -0.07}, {"atom": "Si47", "bonds_angstrom": {"Ge34": 2.349, "Si54": 2.451, "Si57": 2.464, "Ge241": 2.51}, "bond_angles_degrees": [60.5, 61.0, 109.3, 109.7, 116.6, 117.7], "iao_charge": -0.09, "iao_charge_in_the_clean_stack": 0.04}], "new_bonds_angstrom": {"Ge37–Ge241": 2.39, "Si47–Ge241": 2.51, "Si54–Ge241": 2.52, "Si57–Ge241": 2.51}, "broken_bonds_angstrom": {"Ge37–Si47": 4.05}, "largest_move_of_a_host_atom_angstrom": {"within 5 Å": 1.41, "beyond": 0.13}, "hirshfeld_spins": {"Ge241": 0.11, "Si47": 0.09, "Si54": 0.03, "Si66": 0.03}, "hyperfine_couplings_MHz": [{"atom": "Si66", "isotope": "Si-29", "isotropic": -92.6, "principal_values": [-97.2, -90.9, -89.6]}, {"atom": "Si64", "isotope": "Si-29", "isotropic": -85.2, "principal_values": [-90.0, -83.2, -82.5]}, {"atom": "Si47", "isotope": "Si-29", "isotropic": -14.4, "principal_values": [-45.0, 0.6, 1.2]}, {"atom": "Si57", "isotope": "Si-29", "isotropic": 19.6, "principal_values": [18.4, 19.4, 20.9]}], "localised_orbitals": [{"eV": 0.09, "spin": "down", "filling": 1.0, "share_on_the_near_atoms": 0.53, "largest_shares": {"Si47": 0.18, "Ge241": 0.12}}, {"eV": 0.85, "spin": "up", "filling": 1.0, "share_on_the_near_atoms": 0.43, "largest_shares": {"Ge241": 0.1, "Si47": 0.09, "Si54": 0.03, "Si57": 0.03}}], "included_correction_for_periodic_images_eV": 0.04, "near_atoms_angstrom": {"Ge241": [-0.09, -0.14, -0.21], "Si57": [0.5, 2.17, 0.56], "Si47": [2.29, 0.65, -0.19], "Si54": [1.79, -1.63, 0.56], "Ge37": [-0.89, -0.42, -2.44], "Si62": [-1.34, 1.46, 1.87], "Si66": [-0.12, -2.14, 1.86], "Si41": [-2.68, -0.98, -0.92], "Si52": [-3.15, 0.87, 0.47], "Si77": [-0.71, -0.34, 3.26], "Si56": [-1.94, -2.75, 0.46], "Ge34": [3.05, 0.93, -2.39], "Ge42": [-0.07, 3.91, -0.96], "Si67": [2.37, 2.68, 1.87], "Si43": [2.28, -3.35, -0.94], "Si64": [3.6, -0.97, 1.91], "Ge22": [-1.36, 1.55, -3.77], "Si26": [-0.12, -2.23, -3.74]}}, "change of HSE06's formation energy in a cell of twice the area, eV": 0.04, "higher_forms_without_the_electronic_search": {"r²SCAN": [{"eV_higher": 0.22, "net_spin_moment_mu_B": 1, "new_bonds_angstrom": {"Si43–Ge241": 2.48, "Si47–Ge241": 2.32, "Si54–Ge241": 2.49, "Si66–Ge241": 2.5}, "broken_bonds_angstrom": {"Si47–Si54": 3.98}}]}}], "charges_tried_and_not_held": {"HSE06": {"−2": "an electron lay in the stack's own empty states, wholly or in part"}, "r²SCAN": {"+4": "a hole lay in the stack's own filled states, wholly or in part", "+3": "a hole lay in the stack's own filled states, wholly or in part", "−2": "an electron lay in the stack's own empty states, wholly or in part"}}, "agreement_of_the_functionals": {"formation_energies_of_one_sign": "4 of 4"}, "run_times": ["r²SCAN relaxation in our DFT code (240 atoms): 38 s on 16 vCPUs (AMD EPYC).", "search of the defect's forms with the learned potential PET-MAD, 2 runs (241 atoms): 293 to 416 s each on 16 vCPUs (AMD EPYC).", "r²SCAN single point with a search for lower states in our DFT code (240 atoms): 121 s on 16 vCPUs (AMD EPYC).", "r²SCAN rough single points on the proposed forms in our DFT code, 4 runs (241 atoms): 72 to 141 s each on 16 vCPUs (AMD EPYC 9755).", "r²SCAN relaxation in our DFT code, 40 runs (240 to 241 atoms): 9 to 33 s each on one H100.", "relaxations with a learned potential, and not DFT, 8 runs (241 atoms): 5 to 11 s each on one shared H100.", "r²SCAN single point with a search for lower states in our DFT code, 5 runs (241 atoms): 11 to 14 s each on one H100.", "HSE06 relaxation in our DFT code, 2 runs (240 to 480 atoms): 15 to 34 s each on one H200.", "HSE06 single point with a search for lower states in our DFT code (240 atoms): 36 s on one H200.", "HSE06 relaxation in our DFT code, 16 runs (241 to 481 atoms): 15 to 78 s each on one H100.", "HSE06 single point with a search for lower states in our DFT code, 6 runs (241 atoms): 36 to 47 s each on one H100.", "HISS single point with a search for lower states in our DFT code, 4 runs (241 atoms): 50 to 54 s each on one H100.", "HISS single point with a search for lower states in our DFT code (240 atoms): 59 s on one H200.", "TASK single point with a search for lower states in our DFT code, 4 runs (241 atoms): 11 to 13 s each on one H100.", "TASK single point with a search for lower states in our DFT code (240 atoms): 140 s on 16 vCPUs (AMD EPYC)."]}